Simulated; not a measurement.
{"formula": "Nb2O3", "space_group": "C2/c", "property": "electric field gradients and quadrupole couplings", "method": {"name": "r²SCAN", "program": "dft", "known_error": "In our tests on 74 crystals, 83 quadrupole couplings of various elements lay typically 10% from the measured ones, and within 25% four times in five, though small ones can be far off."}, "notes": ["The gradients are for atoms at rest. Vzz is the tensor's principal value of largest size. A coupling is the size of eQVzz/h, for the isotope's tabulated quadrupole moment Q (Stone, IAEA, INDC(NDS)-0833, 2021). A site's number counts its element's sites in the structure's order."], "caution": "Some of these results are doubtful; see the notes after them.", "structure": {"cell": {"a": 9.343, "b": 5.236, "c": 5.179, "beta": 116.91}, "sites": [["Nb", "8f", 0.0833, 0.2096, 0.032], ["O", "4e", 0, 0.4497, 0.25], ["O", "8f", 0.1802, 0.1351, 0.74]], "relaxed_in": "r²SCAN", "starting_structure": "a calculated one from the Alexandria database"}, "values": {"sites": {"Nb": {"Vzz_1e21_V_per_m2": 3.07, "asymmetry": 0.86, "Vzz_axis": "at 65° to its shortest bond (to O)", "isotope": "93Nb", "quadrupole_coupling_size_MHz": 23.8, "highest_NQR_line_MHz": 3.71}, "O1": {"Vzz_1e21_V_per_m2": -3.96, "asymmetry": 0.29, "isotope": "17O", "quadrupole_coupling_size_MHz": 2.45, "highest_NQR_line_MHz": 0.724}, "O2": {"Vzz_1e21_V_per_m2": -3.23, "asymmetry": 0.79, "isotope": "17O", "quadrupole_coupling_size_MHz": 2.0, "highest_NQR_line_MHz": 0.547}}}, "ground_state": {"method": "r²SCAN", "program": "dft", "energy_above_hull_meV_per_atom": 39, "magnetic_order": "none"}, "notes_on_the_results": {"notes": ["By Löwdin's projections, Nb's d orbitals hold 3.60 electrons, and dxy + dx²−y² − (dxz + dyz)/2 − dz² is −0.03, with z along the axis of Vzz. These counts move charge from anions to cations, so they compare only between sites with like neighbours, and to about 0.03 electron. A positive imbalance makes Vzz more positive, but uneven p orbitals, which aren't counted, often outweigh it.", "At O1 and O2, a coarser mesh of k-points may change the gradient by up to a quarter, or by 0.04 × 10²¹ V/m² where it is small.", "Where the asymmetry is near 1, Vzz's sign and axis say little.", "The remaining notes are on the crystal's structure and ground state.", "The crystal lies 39 meV per atom above another structure of this formula, one built by analogy with a form of TiNb₃O₆, in space group R-3."]}, "run_times": {"this_property": ["r²SCAN single point with electric field gradients, 2 runs (10 atoms): 9 s (1,584 k-points) and 20 s (3,584 k-points) on 16 vCPUs (AMD EPYC).", "r²SCAN single point (10 atoms, 800 k-points): 10 s on 16 vCPUs (AMD EPYC).", "Together these used 10 vCPU-minutes."]}}